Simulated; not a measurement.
{"material": "amorphous Hf₅₅Y₃₃Mg₁₂ oxide", "family": "amorphous high-κ oxides", "design": {"base": "Hf", "second": "Y", "second_percent": 33, "third": "Mg", "third_percent": 12, "fourth": null, "fourth_percent": 0, "nitrogen": 0}, "nominal_atomic_percent": {"Hf": 20.26, "Mg": 4.42, "O": 63.17, "Y": 12.15}, "method": "One cell of this glass, which learned potentials quenched from the melt and DFT then relaxed. One cell's values scatter about the glass's. Springs kept the hot anions from pairing. So fast a quench leaves more disorder than a real glass has, and the composition may really crystallise or unmix. VASP then calculated the cells in r²SCAN+rVV10 at one k-point, without spin. A cell counts as relaxed if no force is over 0.15 eV/Å. A learned potential proposes how the ions follow a strain or a field, and directions in which it slides are pinned. That can leave one cell's modulus a fifth too high. The moduli are Voigt's averages, an upper bound. Neighbours are counted within 1.32 times the cation's usual distance to its three nearest anions, and their means are over the cations. The mean bond length averages each kind of bond's median. The formation energy is from the elements' crystals and molecules, whose runs had their own cutoff and k-meshes, with no correction. The electrons' responses are plain r²SCAN's. The spectrum is of independent electrons on a finer mesh, with the empty bands raised by HSE06's shift. Tauc's line is fitted where α is 30,000 to 200,000 per cm, and no gap is given where it ends well below the cells' lowest transitions. The index is at 633 nm, from ε∞ in a finite field, with that spectrum's dispersion.", "check_against_measurements": {"summary": "Against measurements on dense films and bulk glasses of oxides and oxynitrides, this method's mean error, and its root-mean-square error in a change, were: density 1% low and 5% (45 cases); Young's modulus 18% low and 21% (29 cases); index 1% high and 3% (34 cases); dielectric constant κ 3% low and 37% (76 cases); Tauc gap 13% low and 23% (31 cases, and 1 with no value). Over amorphous materials of all sorts, they were 1% high and 2% for 50 bond lengths, and 1% high and 13% for 53 coordination numbers. No formation energy or thermal conductivity was compared.", "properties": {"density": {"bar": "met", "least_change_taken_as_resolved": "12%"}, "Young's modulus": {"bar": "missed, with an error in a change of 21% (23% among films), against a bar of 11% and 64% for predicting no change", "least_change_taken_as_resolved": "26%"}, "refractive index": {"bar": "missed, with an error in a change of 4.1% among films, against a bar of 3.5% and 19% for predicting no change", "least_change_taken_as_resolved": "7%"}, "dielectric constant κ": {"bar": "missed, with an error in a change of 37% (45% among films), against a bar of 15% and 90% for predicting no change", "least_change_taken_as_resolved": "57%"}, "Tauc gap": {"bar": "missed, with an error in a change of 23%, against a bar of 9% and 39% for predicting no change", "least_change_taken_as_resolved": "26%"}, "mean bond length": {"bar": "missed, with an error in a change of 2.7% among films, against a bar of 2% and 22% for predicting no change", "least_change_taken_as_resolved": "4%"}, "mean coordination number": {"bar": "missed, with an error in a change of 13% (15% among films), against a bar of 10% and 69% for predicting no change", "least_change_taken_as_resolved": "17%"}}}, "atoms_in_the_cell": {"Hf": 20, "Mg": 4, "O": 62, "Y": 12}, "density_g_per_cm3": 7.418, "youngs_modulus_gpa": 114.177, "mean_coordination": 6.194, "mean_bond_length_angstrom": 2.169, "formation_energy_ev_per_atom": -3.696, "static_dielectric_constant": 21.177, "refractive_index": 2.007, "tauc_gap_ev": 5.533, "bulk_modulus_gpa": 112.617, "shear_modulus_gpa": 42.891, "electronic_dielectric_constant": 3.913, "hse06_gap_between_levels_at_gamma_ev": 5.298, "failures": [], "structure_from_the_learned_potential": {"cubic_cell_side_angstrom": 10.879, "positions_angstrom": {"Hf": [[9.971, 6.812, 8.418], [0.995, 4.895, 6.732], [1.42, 10.247, 1.038], [4.708, 7.29, 5.695], [6.646, 0.797, 8.546], [3.419, 2.271, 8.336], [3.773, 5.546, 8.375], [10.207, 9.477, 3.875], [8.723, 3.207, 3.455], [5.309, 6.975, 0.102], [7.573, 7.776, 2.893], [0.716, 2.09, 2.864], [2.581, 7.97, 3.081], [1.046, 2.937, 10.193], [3.76, 1.843, 4.0], [8.283, 6.255, 5.684], [6.179, 3.043, 6.21], [0.474, 10.395, 8.828], [6.626, 8.177, 8.334], [6.873, 4.84, 8.78]], "Mg": [[9.166, 9.927, 6.858], [9.852, 8.281, 0.867], [9.364, 2.771, 8.332], [3.267, 1.867, 0.963]], "O": [[3.323, 10.846, 0.305], [8.269, 7.513, 7.329], [7.445, 2.552, 7.955], [7.303, 2.515, 4.699], [10.362, 6.257, 6.336], [1.279, 4.657, 4.773], [2.673, 2.998, 2.588], [5.138, 8.852, 7.118], [7.577, 9.988, 8.14], [0.804, 8.397, 1.668], [4.823, 1.587, 2.12], [5.653, 8.806, 10.067], [10.405, 10.212, 10.651], [1.1, 6.446, 8.209], [10.51, 8.813, 7.893], [3.097, 1.691, 6.407], [0.712, 4.777, 10.722], [0.271, 10.082, 5.571], [4.61, 0.584, 8.65], [5.063, 5.189, 10.01], [1.893, 6.125, 2.317], [3.817, 7.997, 1.246], [9.951, 2.443, 10.241], [6.4, 9.394, 2.982], [6.408, 6.761, 1.667], [7.114, 6.713, 9.697], [7.222, 4.757, 6.602], [9.23, 6.599, 1.843], [4.97, 3.663, 7.897], [8.851, 9.3, 2.157], [10.419, 3.676, 2.244], [3.278, 8.692, 5.214], [4.62, 3.469, 4.799], [1.238, 1.586, 0.86], [1.633, 9.137, 10.166], [2.328, 4.069, 8.143], [4.087, 6.755, 3.827], [7.726, 4.109, 2.002], [7.387, 3.84, 10.355], [10.01, 0.641, 7.75], [9.03, 5.018, 8.754], [9.171, 7.619, 4.277], [5.491, 6.421, 7.581], [1.527, 1.386, 8.767], [3.428, 7.099, 9.599], [2.247, 9.859, 7.676], [0.861, 7.898, 4.225], [3.176, 2.884, 10.275], [9.019, 4.914, 4.418], [10.846, 0.147, 2.479], [10.255, 7.089, 10.333], [7.096, 0.983, 10.52], [10.241, 2.076, 4.374], [3.122, 6.151, 6.44], [7.922, 1.466, 2.37], [8.643, 10.15, 4.977], [2.651, 9.964, 2.672], [10.819, 3.308, 7.128], [6.013, 0.982, 6.455], [1.885, 1.271, 4.277], [4.732, 0.147, 4.266], [6.629, 7.114, 4.821]], "Y": [[9.218, 4.885, 0.378], [1.334, 8.243, 6.397], [1.557, 6.852, 0.018], [7.014, 0.337, 4.181], [3.1, 4.873, 3.705], [10.695, 6.015, 3.421], [4.032, 10.553, 6.312], [4.696, 10.117, 1.924], [6.482, 2.708, 1.042], [9.055, 0.697, 0.678], [3.62, 9.472, 9.456], [0.604, 1.398, 6.11]]}}, "structure_relaxed_by_dft": {"cubic_cell_side_angstrom": 10.863, "positions_angstrom": {"Hf": [[9.98, 6.79, 8.404], [1.009, 4.88, 6.715], [1.42, 10.248, 1.035], [4.702, 7.26, 5.695], [6.654, 0.783, 8.518], [3.421, 2.255, 8.316], [3.751, 5.53, 8.378], [10.195, 9.457, 3.853], [8.703, 3.202, 3.451], [5.293, 6.971, 0.094], [7.558, 7.759, 2.896], [0.71, 2.112, 2.857], [2.582, 7.972, 3.077], [1.052, 2.947, 10.134], [3.737, 1.838, 4.011], [8.278, 6.247, 5.681], [6.161, 3.04, 6.199], [0.475, 10.368, 8.808], [6.619, 8.157, 8.329], [6.851, 4.826, 8.76]], "Mg": [[9.162, 9.916, 6.835], [9.832, 8.277, 0.861], [9.332, 2.807, 8.329], [3.254, 1.878, 0.967]], "O": [[3.32, 10.844, 0.304], [8.259, 7.463, 7.344], [7.415, 2.562, 7.945], [7.285, 2.52, 4.694], [10.371, 6.247, 6.325], [1.265, 4.603, 4.754], [2.67, 2.994, 2.593], [5.136, 8.832, 7.099], [7.584, 9.954, 8.125], [0.799, 8.4, 1.674], [4.812, 1.587, 2.123], [5.656, 8.808, 10.052], [10.392, 10.194, 10.632], [1.132, 6.429, 8.202], [10.493, 8.785, 7.877], [3.112, 1.696, 6.373], [0.73, 4.777, 10.706], [0.262, 10.061, 5.564], [4.619, 0.583, 8.628], [5.038, 5.174, 10.006], [1.892, 6.121, 2.317], [3.8, 8.002, 1.249], [9.94, 2.465, 10.23], [6.396, 9.38, 2.977], [6.373, 6.762, 1.674], [7.089, 6.696, 9.701], [7.189, 4.757, 6.585], [9.199, 6.601, 1.845], [4.94, 3.673, 7.88], [8.842, 9.293, 2.16], [10.394, 3.697, 2.24], [3.271, 8.664, 5.2], [4.611, 3.466, 4.801], [1.236, 1.597, 0.85], [1.635, 9.13, 10.148], [2.3, 4.043, 8.159], [4.086, 6.744, 3.824], [7.703, 4.105, 1.995], [7.367, 3.825, 10.333], [9.987, 0.64, 7.744], [9.014, 5.002, 8.737], [9.155, 7.605, 4.285], [5.469, 6.418, 7.593], [1.537, 1.37, 8.734], [3.444, 7.103, 9.596], [2.241, 9.839, 7.656], [0.854, 7.883, 4.212], [3.189, 2.873, 10.249], [9.007, 4.901, 4.424], [10.826, 0.162, 2.469], [10.242, 7.078, 10.318], [7.092, 0.974, 10.492], [10.215, 2.073, 4.369], [3.119, 6.087, 6.409], [7.913, 1.467, 2.369], [8.63, 10.129, 4.959], [2.646, 9.968, 2.676], [10.812, 3.302, 7.142], [6.022, 0.97, 6.442], [1.865, 1.254, 4.26], [4.723, 0.142, 4.251], [6.617, 7.097, 4.822]], "Y": [[9.201, 4.87, 0.372], [1.325, 8.225, 6.373], [1.563, 6.852, 0.034], [7.002, 0.344, 4.186], [3.098, 4.869, 3.704], [10.673, 5.99, 3.406], [4.026, 10.523, 6.291], [4.699, 10.119, 1.923], [6.468, 2.692, 1.033], [9.056, 0.709, 0.679], [3.622, 9.468, 9.44], [0.597, 1.392, 6.104]]}}, "run_times": ["melt and quench on the learned potential PET-MAD-S 1.6 (with VASP's single points, to correct its pressure), 6 runs (98 to 100 atoms): 3,654 to 7,067 s each on 4 vCPUs (Intel Xeon).", "r²SCAN+rVV10 relaxation in VASP, 6 runs (98 to 100 atoms): 293 to 1,180 s each on 16 vCPUs (AMD EPYC, Intel Xeon).", "r²SCAN response to a field in VASP, 4 runs (98 to 100 atoms): 2,061 to 2,337 s each on 16 vCPUs (AMD EPYC).", "r²SCAN+rVV10 force constants in VASP, 4 runs (98 to 100 atoms): 580 to 1,168 s each on 16 vCPUs (AMD EPYC, Intel Xeon).", "r²SCAN+rVV10 elastic constants in VASP, 6 runs (98 to 100 atoms): 1,089 to 1,290 s each on 16 vCPUs (AMD EPYC, Intel Xeon).", "HSE06 levels in VASP, 4 runs (98 to 100 atoms): 182 to 310 s each on 16 vCPUs (AMD EPYC, Intel Xeon).", "r²SCAN optical spectrum in VASP, 4 runs (98 to 100 atoms): 737 to 1,027 s each on 16 vCPUs (AMD EPYC, Intel Xeon)."]}